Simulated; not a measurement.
{"capacitor": "A film of wurtzite Al₀.₆₇Sc₀.₃₃N (0001), 8 cation planes thick, at the polar bulk's lattice, between Mo(110) electrodes", "model": "It's a periodic stack at 0 K, which starts as one domain with abrupt, coherent interfaces, though the search may move their outermost anions. One slab of the electrode joins the film's top to the next image's bottom, which shorts the capacitor. The cell's area is 82.9 Å², each plane has 9 of the film's cations, and the electrodes are strained onto it. The alloy is one ordered arrangement, with the same composition in every layer, and its rarer cations in zigzag chains of neighbours across the film, so its gap can differ from a random alloy's. Unless a change is named, the film starts stoichiometric, in whole bilayers. Polarisation is counted from the flat, layered form's, so it points to the metal-polar face.", "method": "Plane-wave PAW DFT in VASP 6.6.1 at 520 eV, with 3 irreducible k-points, Gaussian smearing of 0.15 eV and no spin. For each face the learned potential PET-MAD proposed structures, from a basin-hopping search of the registry and the outermost atoms' places, at one orientation of the electrode. Where it found several low ones, they were ranked by three DFT steps each, in a film of 6 cation planes whose middle was held as in the bulk. The whole stack's atoms and its third cell vector were then relaxed in r²SCAN+rVV10, with PET-MAD proposing the steps. Every other method is a single point on that structure. A barrier is the distance from the Fermi level to the film's band edge, extrapolated to its outermost cations along the straight line of the electrostatic potential at its middle's atoms, whose slope is the field. In a polar (001) fluorite that line is fitted with a tail from each face, which falls to 31% a plane, so its field is the one that the middle would have without the faces' distortions. r²SCAN+rVV10's edges are those of a crystal that repeats the film's middle, on a Γ-centred mesh and without spin–orbit coupling. Each other method's edges are those, moved by its difference from r²SCAN+rVV10 in the bulk. r²SCAN+rVV10, PBEsol, LDA and RPBE, whose gaps are too small, are each self-consistent in the whole stack, as is TASK, whose gap is wider. The values with HSE06's edges keep r²SCAN+rVV10's potential and Fermi level in the stack. The polarisation is the Berry phase of the crystal that repeats the middle, and the displacement field adds the electrons' response to the film's field, by PBEsol's optical permittivity. A layer's offset is null where it lacks a fifth or more of the bulk's anions. A contact is a pair within 1.2 times the sum of its covalent radii, and isn't a bond where anions lie between two metals.", "known_errors": "These ideal interfaces miss our marks against measured ones, which are rough, oxidised and full of defects. Our 52 barriers with HSE06's edges are a mean of 0.6 eV (28%) off, counting three that we couldn't calculate as wholly wrong, and their changes between electrodes 0.47 eV (94%), with 71% of signs right. In GaN the Fermi level always came out too near the valence band, by up to 1.2 eV. In our own tests, HSE06 in the whole stack differed from its edges alone by a mean of 0.15 eV, and by up to 0.7 (25%). An electrode twice as thick moved two stacks' barriers by up to 0.07 eV (3%), and Quantum ESPRESSO matched VASP's PBEsol barriers to a mean of 0.01 eV (under 1%). The barriers' changes on switching also miss our mark. Eight are a mean of 0.7 eV (130%) from measured ones, which is worse than guessing no change. SrRuO₃'s screening length on BaTiO₃ is 2.1 and 3.4 times two measured ones. An electrode twice as thick moved two stacks' changes by 0.05 eV (14 and 10%). Faces of nearly the same energy can have very different barriers, and the search can miss a lower one. Between HfO₂, Hf₀.₅Zr₀.₅O₂ and ZrO₂ on one electrode, beyond the usual shift between those films, 30% of the barriers differed by over 0.25 eV (14% of their mean), and the worst by 2.5 eV, which can reverse the change on switching. So such a difference may come from the face that was found, and not from the film or electrode.", "numerical_checks": "The relaxation took 8 DFT points, and left a largest force of 0.029 eV/Å. A single point with spin ended with no moment over 0.05 µB. A finer k-mesh moves PBEsol's barriers by up to 0.007 eV (0.2% of its gap), and the voltage across the film from 0.343 to 0.334 V (by 2%).", "the_film's_bulk": {"lattice": "stress-free", "atoms_in_its_cell": 12, "that_cell's_r²SCAN+rVV10_edges_A": [5.636, 5.657, 4.96], "angles_deg": [90.0, 90.0, 119.9], "gaps_eV": {"r²SCAN+rVV10": 3.28, "PBEsol": 2.8, "LDA": 2.75, "RPBE": 2.94, "TASK": 3.93, "HSE06": 4.2}, "the_polar_phase's_r²SCAN+rVV10_polarisation_across_the_film_uC_per_cm2": 106.3, "its_PBEsol_optical_permittivity": 5.7}, "the_electrodes": {"crystal": "bcc Mo", "face": "Mo(110)", "r²SCAN+rVV10_bulk_a_b_c_A": [3.14, 3.14, 3.14], "principal_strains_to_fit_the_film_percent": [3.6, -4.3], "atomic_planes": 5, "atoms_in_its_first_plane": {"Mo": 12}}, "on_switching": {"about": "The downward state is the upward one inverted. Each polarity has its own lowest interfaces, so these include any change in their bonding or registry, which a real electrode may not follow. The effective screening length is ε₀ times the barrier's change over the displacement field's, and is negative where that bonding outweighs the imperfect screening.", "either_electrode": {"electron_barrier_with_the_polarisation_pointing_away_less_towards_it_eV": {"r²SCAN+rVV10": -0.37, "PBEsol": -0.34, "LDA": -0.32, "RPBE": -0.35, "TASK": -0.4, "the_methods_agree_in_sign": "yes", "PBEsol_on_a_finer_k-mesh": -0.33}, "r²SCAN+rVV10_effective_screening_length_A": -0.015}}, "polarised_upwards": {"outcome": "It stays polar, with 103% of the bulk's polarisation across its middle.", "between_the_outermost_cation_planes_A": 17.44, "barriers_at_the_bottom_and_top_eV": {"HSE06's edges on r²SCAN+rVV10's line-up": {"for_electrons": [1.4, 1.77], "for_holes": [2.86, 2.49]}, "r²SCAN+rVV10": {"for_electrons": [1.06, 1.43], "for_holes": [2.29, 1.92]}, "PBEsol": {"for_electrons": [0.82, 1.17], "for_holes": [2.03, 1.69]}, "LDA": {"for_electrons": [0.79, 1.11], "for_holes": [2.02, 1.7]}, "RPBE": {"for_electrons": [0.92, 1.27], "for_holes": [2.08, 1.73]}, "TASK": {"for_electrons": [1.39, 1.78], "for_holes": [2.6, 2.2]}, "PBEsol_on_a_finer_k-mesh": {"for_electrons": [0.83, 1.16], "for_holes": [2.03, 1.7]}}, "upward_field_in_the_film_MV_per_cm": {"r²SCAN+rVV10": 2.1, "PBEsol": 2.0, "LDA": 1.8, "RPBE": 2.0, "TASK": 2.3}, "r²SCAN+rVV10_in_the_middle": {"upward_polarisation_of_its_structure_at_no_field_uC_per_cm2": 109.1, "upward_displacement_field_uC_per_cm2": 110.1, "strain_across_the_film_percent": 0.4}, "r²SCAN+rVV10_cation_planes_from_the_bottom": {"height_A": [0.0, 2.48, 4.97, 7.46, 9.95, 12.44, 14.92, 17.44], "cations'_offset_above_their_layer's_anions_A": [0.54, 0.51, 0.52, 0.52, 0.52, 0.52, 0.52, 0.55], "that_offset_in_the_bulk_A": [0.5, 0.5, 0.5, 0.5, 0.5, 0.5, 0.5, 0.5], "states_at_the_Fermi_level_per_eV_and_cation": [0.042, 0.0045, 0.00059, 0.0001, 0.00027, 0.0013, 0.012, 0.056], "cations'_mean_Bader_charge_e": [2.18, 2.23, 2.23, 2.22, 2.23, 2.23, 2.22, 2.03]}, "r²SCAN+rVV10_interfaces": {"bottom": {"outermost_cations_to_the_electrode's_first_plane_A": 2.55, "that_plane's_buckling_A": 0.28, "outermost_non-metals'_heights_beyond_those_cations_A": {"N": [0.18, 0.21, 0.37, 0.44, 0.64, 0.68, 0.68, 0.83, 0.86]}, "contacts_from_the_film_to_the_electrode": [{"pair": "N–Mo", "per_nm2": 19.3, "shortest_and_mean_A": [2.07, 2.33]}, {"pair": "Al–Mo", "per_nm2": 13.3, "shortest_and_mean_A": [2.66, 2.92]}, {"pair": "Sc–Mo", "per_nm2": 15.7, "shortest_and_mean_A": [2.74, 3.28]}], "Bader_charge_of_the_electrode's_nearer_half_e_per_nm2": 3.4, "outermost_non-metals'_mean_Bader_charges_e": {"N": -2.01}, "search": "PET-MAD relaxed 192 structures, and DFT tried 4. In J/m² over the chosen one they had 0.00, 0.31, 0.23, 0.30 in r²SCAN+rVV10, roughly, and 0.00, 0.25, 0.29, 0.30 on PET-MAD."}, "top": {"outermost_cations_to_the_electrode's_first_plane_A": 2.59, "that_plane's_buckling_A": 0.42, "outermost_non-metals'_heights_beyond_those_cations_A": {"N": [-0.64, -0.61, -0.6, -0.58, -0.57, -0.55, -0.55, -0.5, -0.32]}, "contacts_from_the_film_to_the_electrode": [{"pair": "N–Mo", "per_nm2": 1.2, "shortest_and_mean_A": [2.66, 2.66]}, {"pair": "Al–Mo", "per_nm2": 15.7, "shortest_and_mean_A": [2.75, 2.94]}, {"pair": "Sc–Mo", "per_nm2": 15.7, "shortest_and_mean_A": [2.79, 3.44]}], "Bader_charge_of_the_electrode's_nearer_half_e_per_nm2": -3.21, "outermost_non-metals'_mean_Bader_charges_e": {"N": -2.21}, "search": "PET-MAD relaxed 192 structures, and DFT tried 4. In J/m² over the chosen one they had 0.00, 0.04, 0.25, 0.27 in r²SCAN+rVV10, roughly, and 0.00, 0.20, 0.25, 0.26 on PET-MAD."}}, "r²SCAN+rVV10_structure": {"formula": "Sc24N72Al48Mo60", "cell_A": [[5.636, 0.0, 0.0], [-2.818, 14.715, 0.0], [-2.066, -0.339, 31.421]], "only_these_atoms_are_printed": "those from 0.7 Å inside the outermost cations' planes to 3.7 Å outside", "atoms_x_y_z_A": "Mo -0.60 10.32 -2.71; Mo 4.39 0.41 -2.66; Mo 1.77 7.60 -2.64; Mo 3.80 5.17 -2.61; Mo 0.66 12.56 -2.58; Mo -0.01 2.67 -2.54; Mo 1.63 0.13 -2.53; Mo 2.64 2.80 -2.50; Mo 0.73 5.28 -2.50; Mo -1.16 7.84 -2.50; Mo -2.35 12.56 -2.45; Mo 2.23 9.91 -2.43; N -0.97 11.62 -0.86; N 4.36 1.85 -0.83; N 1.49 3.00 -0.68; N 1.84 12.92 -0.68; N 1.65 6.65 -0.64; N -1.08 7.98 -0.44; N 4.68 4.92 -0.37; N 2.07 9.82 -0.21; N -0.88 14.67 -0.18; Sc -0.04 9.75 -0.08; Sc 5.51 0.06 -0.07; Sc 2.58 4.84 -0.05; Al 2.65 1.64 0.01; Al 0.02 13.05 0.01; Al 2.87 11.48 0.03; Al 2.77 8.08 0.04; Al -0.22 3.25 0.05; Al -0.10 6.54 0.08; N 2.92 11.58 16.80; N 0.08 12.87 16.83; N 0.03 3.09 16.84; N 2.81 7.99 16.85; N -0.05 6.66 16.86; N 2.87 1.79 16.89; N 2.54 4.88 16.89; N -0.18 9.76 16.94; N 2.62 14.69 17.12; Sc 1.89 9.82 17.33; Sc 4.62 4.85 17.40; Al 1.74 6.52 17.42; Sc -0.88 14.67 17.43; Al -0.94 11.41 17.45; Al 1.80 3.24 17.46; Al -1.05 8.15 17.46; Al 1.86 12.98 17.47; Al 4.65 1.66 17.51; Mo 2.39 14.65 19.77; Mo 1.55 4.88 19.95; Mo 0.44 9.81 19.96; Mo 2.46 7.37 20.00; Mo 0.50 2.49 20.01; Mo 3.33 2.38 20.01; Mo -0.33 7.22 20.02; Mo 1.39 12.23 20.07; Mo -1.43 12.28 20.08; Mo 3.34 9.81 20.09; Mo 4.30 4.84 20.18; Mo -0.44 14.66 20.19"}}, "run_times": ["r²SCAN+rVV10 relaxation of the film's bulk crystal in VASP (12 atoms): 1,844 s on 32 vCPUs (AMD EPYC).", "r²SCAN+rVV10, PBEsol, LDA, RPBE, TASK band edges of the film's bulk crystal in VASP (12 atoms): 82 s on 32 vCPUs (Intel Xeon).", "HSE06 band edges of the film's bulk crystal in VASP (12 atoms): 927 s on 32 vCPUs (AMD EPYC).", "r²SCAN+rVV10 Berry phases and PBEsol optical permittivity of the film's bulk crystal in VASP (12 atoms): 672 s on 32 vCPUs (AMD EPYC).", "r²SCAN+rVV10 relaxation of an electrode's bulk crystal in VASP (2 atoms): 164 s on 16 vCPUs (AMD EPYC).", "search for an interface's structure with the learned potential PET-MAD, 2 runs (132 atoms): 606 to 781 s each on 32 vCPUs (AMD EPYC).", "first relaxation of a capacitor with the learned potential PET-MAD, 8 runs (168 to 204 atoms): 15 to 27 s each on 8 vCPUs (AMD EPYC).", "r²SCAN+rVV10 relaxation of a capacitor in VASP, with steps from PET-MAD, 9 runs (168 to 204 atoms): 2,495 to 5,121 s each on 32 vCPUs (AMD EPYC, Intel Xeon).", "r²SCAN+rVV10 single point of a capacitor in VASP, with Bader charges by critic2 (204 atoms): 1,691 s on 32 vCPUs (AMD EPYC).", "PBEsol, LDA, RPBE single points of a capacitor in VASP (204 atoms): 2,003 s on 32 vCPUs (Intel Xeon).", "PBEsol single point of a capacitor in VASP (204 atoms): 1,101 s on 32 vCPUs (Intel Xeon).", "r²SCAN+rVV10 single point of a capacitor with spin in VASP (204 atoms): 2,960 s on 32 vCPUs (Intel Xeon).", "TASK single point of a capacitor in VASP (204 atoms): 3,376 s on 32 vCPUs (AMD EPYC).", "r²SCAN+rVV10 band edges and Berry phase of a crystal that repeats the film's middle in VASP (12 atoms): 150 s on 32 vCPUs (AMD EPYC)."]}